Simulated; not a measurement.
{"formula": "AgHf4S8", "space_group": "F-43m", "property": "orbital make-up of the electronic states", "method": {"name": "r²SCAN, with Löwdin's projections of the states", "program": "our DFT code", "known_error": "In our tests on 61 crystals, our DFT code and VASP agreed within 0.05 eV on a centre and 1 point on a share nine times in ten, but another choice of orbitals often changes a share by 10 to 60% of itself, and typically moves a centre by 0.1 eV, or by 0.3 for an early metal's d and 0.7 for a metal's p."}, "notes": ["Our DFT code projects the states on free atoms' orbitals, made orthogonal by Löwdin's method, and our own script averages over energy, so counts and shares are approximate.", "A shell's centre is the mean energy of the middle 80% of its filled states, over all its element's atoms, and its marks are the means around their 10% and 90% points. Its count includes its share of the bonds, so a formally empty shell has one too.", "Energies are from the Fermi level, and states are counted down to −12 eV, or −17 for Hf 5d and S 3p. A shell may have gaps between its marks, so its centre is a mean and needn't be a level. Weight in a distant band can pull a mark far out, and the centre too.", "Densities of states are of both spins, and are converged to about 5%, except beside narrow peaks and in dips. Those at the Fermi level are averaged over about 0.1 eV, so beside a steep edge they take in its tail.", "The rest of the states lies in shells that aren't named, such as most elements' outer s, or in no orbital, as between the atoms. Most metals' empty p shells aren't projected on, so their neighbours' counts and shares take in part of that weight.", "These states are calculated without spin–orbit coupling, which would split Hf 5d."], "values": {"filled_shells": {"Ag 4d": {"electrons_per_atom": 9.8, "centre_eV": -4.67, "lower_mark_eV": -6.1, "upper_mark_eV": -2.7}, "Hf 5d": {"electrons_per_atom": 2.6, "centre_eV": null, "lower_mark_eV": null, "upper_mark_eV": -1.9}, "S 3p": {"electrons_per_atom": 4.6, "centre_eV": -4.36, "lower_mark_eV": -6.2, "upper_mark_eV": -2.6}}, "states_at_the_fermi_level_per_eV_per_atom": 0.29, "mean_states_per_eV_per_atom_in_ranges_from_the_fermi_level": {"−1.5 to 0 eV": 0.051, "−0.3 to 0 eV": 0.19, "0 to 0.3 eV": 0.47, "0 to 1.5 eV": 0.52}, "shares_at_the_fermi_level_percent": {"Hf 5d": 78, "S 3p": 13, "the rest": 9}, "states_at_the_fermi_level_per_eV_per_atom_of_its_element": {"Ag 4d": 0.016, "Hf 5d": 0.73, "S 3p": 0.059}}, "structure": {"cell": {"a": 10.535}, "sites": [["Ag", "4a", 0, 0, 0], ["Hf", "16e", 0.3781, 0.3781, 0.3781], ["S", "16e", 0.1346, 0.1346, 0.1346], ["S", "16e", 0.6195, 0.6195, 0.6195]], "relaxed_in": "r²SCAN", "starting_structure": "a calculated one from the Alexandria database"}, "ground_state": {"method": "r²SCAN", "program": "our DFT code", "energy_above_hull_meV_per_atom": 47, "magnetic_order": "none"}, "notes_on_the_results": {"notes": ["Part of Hf 5d lies far down, among the s bands, which pull its lower mark down to −12.9 eV, and can pull its centre too, which comes out at −5.32 eV, so neither is given as a value.", "Within 1.5 eV of the Fermi level the density of states, per eV and atom and averaged over about 0.1 eV, is highest (0.68) at +1.30 eV. Unaveraged, it is under 0.002, as in a gap or a very light band, from about −1.64 to −0.64 eV.", "The remaining notes are on the crystal's structure and ground state.", "The ground state's Fermi level lies about 0.7 eV above a gap of about 1.0 eV, with 1 electron between them for every 13 atoms."]}, "run_times": {"this_property": ["Our DFT code, r²SCAN single point with density of states (13 atoms, 6×6×6 k-mesh, 11×11×11 k-mesh for the density of states): 26 s on 16 vCPUs (AMD EPYC)."]}}